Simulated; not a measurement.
{"material": "amorphous SiO₂/largely crystalline HfO₂ with an oxide layer of 75% Sr and 25% Sn", "family": "dipole layers between amorphous silica and largely crystalline hafnia", "design": {"dopant": "Sr", "codopant": "Sn", "share": 25}, "added_cations_1e14_per_cm2": {"Sn": 1.81, "Sr": 5.44}, "method": "Learned potentials made this structure. NEP89 quenched the two films, and PET-MAD relaxed them, and then, with every mass set to 25 u, melted the middle of the stack at 5000 K, held it at 3200 K for 4.5 ps, cooled it to 1400 K in 9 ps and then to 100 K, and relaxed it. r²SCAN at 500 eV (PAW, Γ point, dipole correction) then relaxed it for up to 12 steps, towards 0.12 eV/Å. Atoms tagged 0 stayed where the potentials put them, and those tagged 2 moved as one body. The undoped stacks' and crystalline oxides' values were calculated beforehand in the DFT code, with the same PAW files. A threshold shift is the vacuum step of a blank, which is the same stack with a layer of HfO₂, less this stack's.", "check_against_measurements": "This method missed its check: for six elements, differences between mean shifts were 0.32 V off, where 0.25 was allowed and predicting no change gives 0.44. That supports a large change's direction, and not its size. The other quantities are unchecked. No measured shift was compared for Sn. Measured with Sr alone, in other stacks: the most negative of five caps of unknown dose (Kirsch et al., Applied Physics Letters, 2008), whose shifts were 0.25 to 0.6 V in size (Sivasubramani et al., VLSI Symposium 2007).", "limits": "There is no silicon channel, gate metal or fixed charge, and the layer was put at the interface by hand. The potentials have no explicit long-range electrostatics. PET-MAD's energies favour large dipoles more than r²SCAN's do, so it probably exaggerates differences between layers. The slab's free faces can set its gap. The melt's height is fixed by an assumed volume for each oxide, which the added thickness mostly repeats.", "note": "This is one small glass. Its step scatters from glass to glass by 0.6 to 1.2 V, depending on the layer, so only the mean of many is a prediction. A state's shares are as the DFT code divides it among the atoms, and another division would give other shares.", "zero_of_the_shifts": "The blank only adds HfO₂ to HfO₂, which should shift nothing, yet its vacuum step lies 0.26 ± 0.05 V from that of the stack with no layer, for an unknown cause. So the zero of these shifts is unsure by about that much, and those from the blank were mostly more negative than the measured ones.", "threshold_shift_of_all_cells_V": {"mean": -0.89, "standard_error": 0.088, "cells": 121, "mean_from_the_stack_with_no_layer": -0.623}, "r2SCAN": {"vacuum_step_hafnia_less_silica_eV": 0.541, "slab_gap_eV": 3.545, "highest_filled_state_shares": {"O": 0.95, "Si": 0.0, "Hf": 0.05, "Sr": 0.0, "Sn": 0.0}, "lowest_empty_state_shares": {"O": 0.61, "Si": 0.06, "Hf": 0.13, "Sr": 0.05, "Sn": 0.15}, "threshold_shift_V": -1.088, "largest_force_left_eV_per_angstrom": 0.076, "dopants": {"Sn": {"effective_coordination_number": 5.35, "oxygen_bond_angstrom": 2.048, "share_of_its_oxygens_on_Si": 0.0, "share_of_its_oxygens_on_Hf": 0.9}, "Sr": {"effective_coordination_number": 5.02, "oxygen_bond_angstrom": 2.482, "share_of_its_oxygens_on_Si": 0.33, "share_of_its_oxygens_on_Hf": 0.74}}, "Si_O_Si_bridges": 45, "oxygens_on_one_Si": 6, "O_O_bonds": 0}, "structure_from_the_learned_potentials": {"cell_angstrom": [10.5, 10.5, 29.0], "elements": "O O Si Si O O O O O Si O O O Si Si Si O O Si O Si O O Si O Si O Si O O O O O O O Si Si O Si O Si Si Si O O O Si Si O Si O O O O Si O O Si O O O O O O Si O O O O O Si O Hf O O O O Hf Hf Hf O O O O O Hf O Hf O Hf O O O O Hf Hf O O Hf O O O Hf Hf Hf O O O O Hf O O Hf O O Hf Hf O O O O O O O O Hf O Hf O O O O Hf O O O Hf Hf O Hf O O Hf O O O O Sr Sr Sr O Sr Sr O Sn O O O O O Sr Sn", "tags": "010111000101001111101011001110110110000000100001010000011011101101010011221212221111212121112222121211121222112221121122122111121112122122211212111111111111111111", "positions_angstrom": [[4.548, 9.423, 6.128], [9.8, 3.509, 9.206], [1.286, 8.733, 8.737], [0.594, 2.588, 9.552], [2.874, 2.842, 16.408], [3.732, 1.874, 10.804], [8.358, 1.677, 8.298], [8.595, 7.397, 7.592], [8.01, 4.345, 7.404], [4.413, 5.514, 9.965], [7.079, 8.586, 5.639], [10.042, 9.941, 11.98], [4.397, 6.359, 8.515], [4.321, 5.8, 7.019], [6.209, 10.335, 12.935], [3.659, 0.906, 12.084], [8.906, 8.822, 9.846], [0.286, 4.174, 15.398], [9.19, 5.994, 11.342], [0.946, 1.65, 8.281], [9.354, 7.47, 8.98], [2.76, 8.645, 8.05], [5.957, 1.494, 9.54], [6.561, 2.846, 13.937], [8.089, 6.135, 5.412], [7.242, 4.876, 6.059], [7.455, 9.571, 12.142], [4.564, 2.368, 9.516], [4.867, 10.306, 11.973], [6.336, 0.711, 5.156], [5.764, 9.529, 14.262], [2.966, 5.728, 10.756], [6.229, 2.314, 7.196], [9.022, 7.481, 12.049], [1.939, 4.019, 12.616], [0.662, 1.818, 6.67], [0.393, 9.435, 6.063], [3.767, 2.085, 8.13], [6.037, 2.273, 5.598], [2.039, 2.406, 6.094], [8.977, 3.139, 7.867], [6.831, 1.205, 8.196], [0.829, 0.081, 11.225], [0.237, 0.528, 5.764], [6.647, 10.227, 7.575], [4.456, 2.57, 5.457], [3.451, 2.866, 6.713], [8.816, 8.995, 11.465], [1.895, 8.942, 5.621], [1.716, 4.742, 11.228], [9.952, 2.892, 6.585], [6.951, 3.549, 5.087], [3.434, 4.455, 6.995], [9.718, 8.455, 5.469], [8.378, 7.651, 6.004], [4.754, 3.964, 9.628], [1.69, 3.676, 9.98], [3.227, 8.516, 6.476], [6.652, 1.369, 13.223], [0.288, 1.57, 10.795], [2.134, 0.317, 12.118], [3.613, 6.975, 6.148], [8.026, 5.076, 11.993], [5.571, 5.91, 11.055], [6.135, 9.835, 6.078], [8.808, 6.203, 9.796], [0.512, 7.299, 8.914], [0.072, 7.076, 14.343], [0.296, 9.447, 7.676], [5.799, 5.492, 6.453], [6.426, 5.375, 12.386], [1.341, 9.595, 10.072], [1.748, 10.448, 22.384], [5.583, 8.703, 21.904], [9.528, 6.405, 19.499], [0.38, 10.452, 23.856], [6.774, 6.964, 20.212], [9.585, 1.698, 23.484], [1.747, 6.948, 22.382], [9.585, 8.697, 23.486], [5.796, 3.907, 12.877], [9.144, 9.028, 18.155], [4.284, 6.153, 18.796], [4.645, 8.005, 16.282], [5.628, 6.951, 23.862], [4.664, 2.268, 17.011], [8.44, 10.448, 23.912], [5.825, 5.169, 19.507], [2.86, 1.698, 22.1], [0.689, 5.294, 19.595], [6.488, 0.951, 17.633], [6.864, 3.461, 20.315], [0.38, 6.951, 23.857], [8.44, 3.449, 23.911], [4.332, 8.697, 23.488], [6.996, 6.949, 22.389], [7.995, 3.4, 14.293], [0.332, 5.204, 21.899], [5.735, 8.662, 19.82], [8.108, 1.699, 22.1], [6.652, 10.396, 20.248], [8.989, 1.282, 19.236], [3.179, 7.199, 17.474], [1.747, 3.449, 22.383], [5.823, 9.587, 16.401], [8.439, 6.948, 23.913], [5.628, 10.45, 23.861], [8.109, 5.2, 22.099], [2.507, 9.286, 14.293], [6.093, 1.746, 19.659], [8.11, 8.698, 22.1], [5.628, 3.45, 23.863], [4.332, 5.198, 23.489], [0.996, 1.491, 14.869], [1.462, 3.474, 20.302], [4.333, 1.697, 23.489], [8.248, 7.157, 18.216], [7.028, 5.569, 18.027], [0.333, 8.703, 21.9], [5.582, 5.203, 21.905], [1.757, 6.769, 20.329], [0.38, 3.45, 23.855], [3.187, 3.449, 23.911], [2.027, 8.902, 17.528], [9.114, 6.432, 16.569], [2.798, 10.457, 18.534], [4.22, 1.368, 18.985], [6.997, 10.448, 22.389], [3.96, 8.918, 19.125], [5.483, 3.457, 18.306], [6.278, 6.442, 13.55], [3.188, 10.448, 23.911], [2.681, 0.49, 14.916], [0.332, 1.703, 21.898], [2.861, 8.699, 22.096], [1.592, 0.163, 20.17], [9.584, 5.198, 23.485], [6.996, 3.449, 22.389], [5.581, 1.704, 21.905], [0.604, 6.097, 15.838], [6.571, 8.53, 18.008], [3.187, 6.948, 23.91], [0.34, 1.88, 19.694], [2.86, 5.199, 22.098], [5.617, 2.84, 15.299], [2.719, 6.213, 15.653], [7.762, 9.751, 15.903], [10.172, 2.958, 13.361], [3.449, 4.087, 14.382], [8.204, 3.979, 16.687], [9.3, 1.801, 16.43], [8.335, 7.72, 14.54], [4.031, 7.631, 13.979], [0.015, 3.581, 18.268], [0.708, 2.586, 16.584], [1.229, 1.185, 17.935], [3.751, 1.58, 13.555], [0.191, 5.395, 11.425], [1.326, 6.198, 17.837], [4.022, 0.303, 16.536], [0.442, 8.54, 19.527], [8.557, 0.3, 17.477]]}, "structure_after_r2SCAN": {"cell_angstrom": [10.5, 10.5, 29.0], "elements": "O O Si Si O O O O O Si O O O Si Si Si O O Si O Si O O Si O Si O Si O O O O O O O Si Si O Si O Si Si Si O O O Si Si O Si O O O O Si O O Si O O O O O O Si O O O O O Si O Hf O O O O Hf Hf Hf O O O O O Hf O Hf O Hf O O O O Hf Hf O O Hf O O O Hf Hf Hf O O O O Hf O O Hf O O Hf Hf O O O O O O O O Hf O Hf O O O O Hf O O O Hf Hf O Hf O O Hf O O O O Sr Sr Sr O Sr Sr O Sn O O O O O Sr Sn", "tags": "010111000101001111101011001110110110000000100001010000011011101101010011221212221111212121112222121211121222112221121122122111121112122122211212111111111111111111", "positions_angstrom": [[4.548, 9.423, 6.128], [9.818, 3.489, 9.204], [1.286, 8.733, 8.737], [0.616, 2.576, 9.566], [3.29, 2.666, 16.488], [3.796, 1.851, 10.824], [8.358, 1.677, 8.298], [8.595, 7.397, 7.592], [8.01, 4.345, 7.404], [4.494, 5.488, 9.972], [7.079, 8.586, 5.639], [10.145, 9.9, 11.994], [4.397, 6.359, 8.515], [4.321, 5.8, 7.019], [6.359, 10.315, 12.947], [3.783, 0.837, 12.085], [8.943, 8.79, 9.866], [0.766, 3.936, 15.448], [9.329, 5.934, 11.32], [0.946, 1.65, 8.281], [9.361, 7.451, 8.988], [2.76, 8.645, 8.05], [5.967, 1.481, 9.531], [6.837, 2.778, 13.948], [8.089, 6.135, 5.412], [7.242, 4.876, 6.059], [7.56, 9.488, 12.156], [4.58, 2.357, 9.518], [5.034, 10.287, 11.948], [6.336, 0.711, 5.156], [5.926, 9.59, 14.317], [3.062, 5.664, 10.768], [6.229, 2.314, 7.196], [9.218, 7.422, 12.045], [2.06, 3.905, 12.602], [0.662, 1.818, 6.67], [0.393, 9.435, 6.063], [3.767, 2.085, 8.13], [6.037, 2.273, 5.598], [2.039, 2.406, 6.094], [8.977, 3.139, 7.867], [6.831, 1.205, 8.196], [0.919, 0.06, 11.238], [0.237, 0.528, 5.764], [6.647, 10.227, 7.575], [4.456, 2.57, 5.457], [3.451, 2.866, 6.713], [8.92, 8.936, 11.494], [1.895, 8.942, 5.621], [1.823, 4.67, 11.241], [9.952, 2.892, 6.585], [6.951, 3.549, 5.087], [3.434, 4.455, 6.995], [9.718, 8.455, 5.469], [8.378, 7.651, 6.004], [4.814, 3.947, 9.579], [1.748, 3.635, 9.959], [3.227, 8.516, 6.476], [6.883, 1.341, 13.153], [0.355, 1.545, 10.81], [2.244, 0.279, 12.097], [3.613, 6.975, 6.148], [8.174, 4.998, 11.941], [5.673, 5.831, 11.064], [6.135, 9.835, 6.078], [8.865, 6.163, 9.792], [0.512, 7.299, 8.914], [0.509, 6.81, 14.348], [0.296, 9.447, 7.676], [5.799, 5.492, 6.453], [6.604, 5.327, 12.376], [1.386, 9.597, 10.054], [2.336, 10.179, 22.388], [6.171, 8.433, 21.909], [10.062, 6.158, 19.493], [0.968, 10.183, 23.861], [7.359, 6.715, 20.208], [10.173, 1.429, 23.488], [2.335, 6.679, 22.387], [10.173, 8.427, 23.491], [6.022, 3.872, 12.949], [9.674, 8.709, 17.986], [4.852, 5.979, 18.875], [5.097, 7.798, 16.304], [6.216, 6.682, 23.867], [5.076, 2.091, 17.08], [9.028, 10.179, 23.917], [6.346, 4.91, 19.57], [3.448, 1.429, 22.104], [1.224, 5.034, 19.637], [6.979, 0.753, 17.652], [7.434, 3.176, 20.299], [0.969, 6.682, 23.862], [9.028, 3.18, 23.915], [4.92, 8.428, 23.492], [7.585, 6.679, 22.393], [8.29, 3.301, 14.298], [0.921, 4.935, 21.904], [6.249, 8.377, 19.829], [8.696, 1.429, 22.105], [7.163, 10.122, 20.241], [9.605, 0.846, 19.226], [3.662, 6.954, 17.554], [2.336, 3.179, 22.388], [6.249, 9.391, 16.444], [9.027, 6.678, 23.918], [6.216, 10.181, 23.866], [8.697, 4.93, 22.104], [2.861, 9.197, 14.177], [6.561, 1.479, 19.704], [8.699, 8.428, 22.105], [6.217, 3.181, 23.867], [4.92, 4.929, 23.493], [1.433, 1.286, 14.941], [2.031, 3.202, 20.297], [4.921, 1.428, 23.494], [8.732, 6.876, 18.247], [7.506, 5.293, 18.045], [0.921, 8.434, 21.905], [6.17, 4.934, 21.91], [2.285, 6.541, 20.315], [0.968, 3.18, 23.86], [3.775, 3.18, 23.915], [2.486, 8.624, 17.564], [9.572, 6.129, 16.584], [3.304, 10.182, 18.547], [4.704, 1.106, 19.032], [7.585, 10.178, 22.394], [4.495, 8.66, 19.079], [5.866, 3.244, 18.41], [6.57, 6.439, 13.498], [3.776, 10.179, 23.916], [3.108, 0.293, 15.0], [0.921, 1.434, 21.902], [3.449, 8.43, 22.101], [2.132, -0.116, 20.19], [10.172, 4.929, 23.49], [7.584, 3.18, 22.393], [6.169, 1.434, 21.909], [1.052, 5.868, 15.877], [7.091, 8.31, 18.016], [3.775, 6.679, 23.914], [0.883, 1.587, 19.735], [3.448, 4.93, 22.103], [5.929, 2.688, 15.32], [3.163, 6.016, 15.665], [8.151, 9.536, 15.84], [10.48, 2.648, 13.513], [3.649, 3.879, 14.394], [8.647, 3.704, 16.738], [9.751, 1.545, 16.431], [8.786, 7.458, 14.596], [4.359, 7.481, 14.038], [0.456, 3.301, 18.338], [1.157, 2.353, 16.664], [1.758, 0.924, 17.946], [3.948, 1.485, 13.553], [0.332, 5.37, 11.376], [1.863, 5.877, 17.858], [4.456, 0.109, 16.615], [0.87, 8.314, 19.563], [9.02, 0.011, 17.453]]}, "run_times": ["melt and quench of 2 cells with the learned potential PET-MAD, 64 runs (162 atoms): 2,131 to 4,715 s each on 4 vCPUs (AMD EPYC, Intel Xeon).", "r²SCAN relaxation, 127 runs (162 atoms): 116 to 2,075 s each on 16 vCPUs (AMD EPYC, Intel Xeon).", "HSE06 single point, 3 runs (162 atoms): 518 to 958 s each on 16 vCPUs (AMD EPYC)."]}